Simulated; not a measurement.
{"material": "amorphous Hf₅₇Y₃₀Al₁₃ oxide", "family": "amorphous high-κ oxides", "design": {"base": "Hf", "second": "Y", "second_percent": 30, "third": "Al", "third_percent": 13, "fourth": null, "fourth_percent": 0, "nitrogen": 0}, "nominal_atomic_percent": {"Al": 4.67, "Hf": 20.47, "O": 64.09, "Y": 10.77}, "method": "One cell of this glass, which learned potentials quenched from the melt and DFT then relaxed. One cell's values scatter about the glass's. Springs kept the hot anions from pairing. So fast a quench leaves more disorder than a real glass has, and the composition may really crystallise or unmix. VASP then calculated the cells in r²SCAN+rVV10 at one k-point, without spin. A cell counts as relaxed if no force is over 0.15 eV/Å. A learned potential proposes how the ions follow a strain or a field, and directions in which it slides are pinned. That can leave one cell's modulus a fifth too high. The moduli are Voigt's averages, an upper bound. Neighbours are counted within 1.32 times the cation's usual distance to its three nearest anions, and their means are over the cations. The mean bond length averages each kind of bond's median. The formation energy is from the elements' crystals and molecules, whose runs had their own cutoff and k-meshes, with no correction. The electrons' responses are plain r²SCAN's. The spectrum is of independent electrons on a finer mesh, with the empty bands raised by HSE06's shift. Tauc's line is fitted where α is 30,000 to 200,000 per cm, and no gap is given where it ends well below the cells' lowest transitions. The index is at 633 nm, from ε∞ in a finite field, with that spectrum's dispersion.", "check_against_measurements": {"summary": "Against measurements on dense films and bulk glasses of oxides and oxynitrides, this method's mean error, and its root-mean-square error in a change, were: density 1% low and 5% (45 cases); Young's modulus 18% low and 21% (29 cases); index 1% high and 3% (34 cases); dielectric constant κ 3% low and 37% (76 cases); Tauc gap 13% low and 23% (31 cases, and 1 with no value). Over amorphous materials of all sorts, they were 1% high and 2% for 50 bond lengths, and 1% high and 13% for 53 coordination numbers. No formation energy or thermal conductivity was compared.", "properties": {"density": {"bar": "met", "least_change_taken_as_resolved": "12%"}, "Young's modulus": {"bar": "missed, with an error in a change of 21% (23% among films), against a bar of 11% and 64% for predicting no change", "least_change_taken_as_resolved": "26%"}, "refractive index": {"bar": "missed, with an error in a change of 4.1% among films, against a bar of 3.5% and 19% for predicting no change", "least_change_taken_as_resolved": "7%"}, "dielectric constant κ": {"bar": "missed, with an error in a change of 37% (45% among films), against a bar of 15% and 90% for predicting no change", "least_change_taken_as_resolved": "57%"}, "Tauc gap": {"bar": "missed, with an error in a change of 23%, against a bar of 9% and 39% for predicting no change", "least_change_taken_as_resolved": "26%"}, "mean bond length": {"bar": "missed, with an error in a change of 2.7% among films, against a bar of 2% and 22% for predicting no change", "least_change_taken_as_resolved": "4%"}, "mean coordination number": {"bar": "missed, with an error in a change of 13% (15% among films), against a bar of 10% and 69% for predicting no change", "least_change_taken_as_resolved": "17%"}}}, "atoms_in_the_cell": {"Al": 5, "Hf": 21, "O": 66, "Y": 11}, "density_g_per_cm3": 7.14, "youngs_modulus_gpa": 119.611, "mean_coordination": 5.892, "mean_bond_length_angstrom": 2.137, "formation_energy_ev_per_atom": -3.686, "static_dielectric_constant": 16.301, "refractive_index": 1.968, "tauc_gap_ev": 5.588, "bulk_modulus_gpa": 96.154, "shear_modulus_gpa": 46.265, "electronic_dielectric_constant": 3.766, "hse06_gap_between_levels_at_gamma_ev": 5.193, "failures": [], "structure_from_the_learned_potential": {"cubic_cell_side_angstrom": 11.146, "positions_angstrom": {"Al": [[1.056, 1.416, 3.63], [3.577, 7.547, 10.456], [9.56, 4.138, 7.587], [10.099, 2.868, 4.711], [3.934, 10.366, 0.294]], "Hf": [[6.866, 1.546, 4.158], [5.864, 6.846, 7.968], [9.406, 0.605, 2.594], [8.477, 0.021, 6.501], [2.716, 5.478, 1.86], [3.491, 8.826, 7.096], [8.477, 8.592, 1.544], [4.851, 4.287, 10.656], [1.898, 4.035, 4.61], [1.009, 1.225, 0.109], [1.018, 6.467, 7.073], [7.271, 4.041, 2.307], [0.072, 6.925, 10.651], [3.59, 2.089, 2.313], [7.841, 5.749, 10.307], [0.502, 1.419, 7.295], [1.317, 9.619, 9.303], [2.9, 7.787, 4.23], [7.181, 2.454, 8.824], [5.713, 5.403, 4.725], [10.655, 9.443, 4.823]], "O": [[0.175, 11.057, 3.681], [8.314, 2.317, 1.944], [7.4, 0.17, 2.84], [11.004, 4.456, 4.231], [6.915, 4.36, 0.343], [8.565, 1.63, 7.612], [2.962, 10.38, 8.337], [10.788, 7.585, 5.763], [1.425, 8.439, 7.695], [7.764, 7.079, 8.661], [10.661, 2.255, 3.007], [2.694, 2.011, 4.151], [4.297, 0.298, 1.633], [9.598, 9.559, 3.044], [1.092, 8.653, 3.78], [1.783, 4.625, 6.603], [5.518, 2.222, 7.632], [2.796, 7.082, 6.17], [5.592, 2.464, 10.256], [10.655, 10.853, 6.411], [1.756, 1.044, 1.972], [10.09, 5.821, 7.286], [6.969, 8.506, 2.825], [5.085, 11.044, 10.331], [3.141, 7.53, 2.228], [4.462, 8.711, 0.273], [8.867, 5.133, 2.735], [6.919, 3.673, 4.376], [9.766, 5.57, 10.847], [0.969, 5.94, 9.029], [8.696, 9.23, 5.614], [5.732, 5.363, 2.652], [4.008, 4.225, 4.86], [7.998, 10.143, 0.498], [0.486, 2.156, 5.365], [1.863, 8.021, 10.516], [5.636, 2.236, 2.634], [8.389, 10.045, 8.148], [3.583, 4.199, 9.113], [7.435, 7.176, 0.532], [10.892, 3.057, 8.093], [3.52, 9.456, 5.233], [10.525, 0.077, 0.89], [9.185, 3.805, 5.909], [8.91, 1.38, 4.652], [3.938, 6.09, 0.232], [7.341, 6.639, 5.358], [2.581, 2.003, 10.392], [2.174, 5.864, 3.833], [3.874, 3.784, 1.219], [10.554, 8.651, 9.451], [2.124, 10.445, 11.136], [5.439, 5.335, 6.804], [8.215, 4.177, 8.763], [7.947, 1.323, 10.25], [5.543, 8.547, 6.924], [0.173, 2.997, 11.112], [2.317, 2.029, 7.627], [5.888, 5.643, 9.586], [1.051, 5.721, 0.862], [4.942, 7.278, 4.216], [10.479, 8.128, 1.005], [1.789, 3.717, 2.521], [4.086, 7.533, 8.774], [6.663, 0.101, 5.552], [0.29, 0.321, 9.262]], "Y": [[4.048, 1.167, 8.994], [9.353, 5.802, 4.942], [9.308, 8.113, 7.597], [6.514, 8.81, 4.939], [1.448, 3.795, 9.377], [10.731, 4.188, 1.76], [0.772, 9.58, 1.86], [9.246, 10.817, 9.985], [5.408, 7.393, 1.831], [6.479, 0.84, 0.742], [3.986, 3.719, 7.011]]}}, "structure_relaxed_by_dft": {"cubic_cell_side_angstrom": 11.123, "positions_angstrom": {"Al": [[1.036, 1.416, 3.634], [3.588, 7.519, 10.388], [9.542, 4.151, 7.586], [10.071, 2.873, 4.696], [3.904, 10.326, 0.29]], "Hf": [[6.849, 1.564, 4.129], [5.89, 6.814, 7.904], [9.38, 0.573, 2.613], [8.449, 0.035, 6.484], [2.741, 5.472, 1.839], [3.51, 8.807, 7.081], [8.493, 8.535, 1.538], [4.868, 4.275, 10.631], [1.888, 4.037, 4.58], [0.978, 1.196, 0.111], [1.008, 6.457, 7.037], [7.227, 4.044, 2.288], [0.088, 6.912, 10.604], [3.542, 2.078, 2.271], [7.831, 5.74, 10.263], [0.454, 1.443, 7.307], [1.309, 9.598, 9.265], [2.921, 7.781, 4.207], [7.187, 2.432, 8.83], [5.691, 5.404, 4.715], [10.625, 9.433, 4.831]], "O": [[0.128, 11.056, 3.693], [8.229, 2.278, 2.031], [7.369, 0.112, 2.883], [10.967, 4.469, 4.207], [6.914, 4.341, 0.318], [8.629, 1.605, 7.665], [2.966, 10.35, 8.334], [10.734, 7.553, 5.711], [1.402, 8.436, 7.639], [7.77, 7.056, 8.642], [10.622, 2.255, 2.998], [2.675, 2.009, 4.134], [4.264, 0.262, 1.645], [9.611, 9.511, 3.03], [1.138, 8.7, 3.825], [1.79, 4.629, 6.56], [5.535, 2.219, 7.632], [2.794, 7.092, 6.136], [5.598, 2.442, 10.252], [10.63, 10.834, 6.423], [1.72, 1.007, 1.985], [10.067, 5.827, 7.281], [7.022, 8.418, 2.852], [5.066, 11.019, 10.32], [3.136, 7.536, 2.196], [4.465, 8.682, 0.232], [8.825, 5.147, 2.704], [6.911, 3.704, 4.357], [9.758, 5.558, 10.802], [0.986, 5.927, 8.983], [8.652, 9.257, 5.576], [5.694, 5.358, 2.621], [3.992, 4.222, 4.819], [7.992, 10.1, 0.519], [0.476, 2.166, 5.363], [1.879, 7.997, 10.442], [5.593, 2.23, 2.628], [8.344, 10.02, 8.123], [3.592, 4.111, 9.096], [7.419, 7.16, 0.51], [10.88, 3.106, 8.11], [3.648, 9.439, 5.203], [10.485, 0.061, 0.899], [9.167, 3.798, 5.911], [8.886, 1.387, 4.672], [3.945, 6.074, 0.202], [7.293, 6.638, 5.444], [2.609, 1.999, 10.493], [2.175, 5.867, 3.799], [3.89, 3.789, 1.217], [10.523, 8.631, 9.436], [2.098, 10.405, 11.119], [5.387, 5.298, 6.773], [8.192, 4.168, 8.744], [7.937, 1.32, 10.283], [5.566, 8.551, 6.931], [0.139, 2.969, 11.104], [2.275, 2.016, 7.666], [5.876, 5.635, 9.539], [1.092, 5.667, 0.782], [4.95, 7.268, 4.18], [10.496, 8.074, 1.023], [1.795, 3.703, 2.489], [4.087, 7.489, 8.706], [6.632, 0.15, 5.554], [0.284, 0.341, 9.255]], "Y": [[4.037, 1.196, 9.007], [9.295, 5.797, 4.928], [9.266, 8.104, 7.555], [6.429, 8.88, 4.915], [1.447, 3.802, 9.423], [10.717, 4.203, 1.746], [0.777, 9.566, 1.884], [9.21, 10.789, 9.953], [5.425, 7.39, 1.799], [6.451, 0.809, 0.756], [3.958, 3.681, 6.979]]}}, "run_times": ["melt and quench on the learned potential PET-MAD-S 1.6 (with VASP's single points, to correct its pressure), 6 runs (103 atoms): 6,319 to 9,198 s each on 4 vCPUs (AMD EPYC).", "r²SCAN+rVV10 relaxation in VASP, 6 runs (103 atoms): 418 to 2,037 s each on 16 vCPUs (AMD EPYC, Intel Xeon).", "r²SCAN response to a field in VASP, 4 runs (103 atoms): 1,586 to 1,818 s each on 16 vCPUs (AMD EPYC, Intel Xeon).", "r²SCAN+rVV10 force constants in VASP, 4 runs (103 atoms): 620 to 726 s each on 16 vCPUs (AMD EPYC).", "r²SCAN+rVV10 elastic constants in VASP, 6 runs (103 atoms): 1,019 to 1,832 s each on 16 vCPUs (AMD EPYC, Intel Xeon).", "HSE06 levels in VASP, 4 runs (103 atoms): 204 to 404 s each on 16 vCPUs (AMD EPYC, Intel Xeon).", "r²SCAN optical spectrum in VASP, 4 runs (103 atoms): 539 to 993 s each on 16 vCPUs (AMD EPYC)."]}